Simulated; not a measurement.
{"series": "the dangling bond left at site 110 in a stack of SiO₂ on Si(001) (model 3), and in stacks of the same bonding, by the channel's share of Ge", "what_changes": "the channel's share of Ge", "about": "These values are gathered from the members' own records, and the series may have further members that aren't given here. A pair of members is compared in the methods that have both. The methods disagree on it if two put it in opposite orders, each by more than any stated margin, and it's otherwise too close to tell if one is within that margin. Signs are counted likewise. A percentage is null where the mean size is within the margin. Agreement between methods doesn't show that they're right.", "quantities": [{"quantity": "the level +1/0, in eV over the valence edge that each member names", "methods_and_checks": [{"for": ["0%: a dangling bond on Si, backed by three Si, 0.9 Å into the Si from interface 2, Si(001) under SiO₂ (at H110), from the valence edge of Si"], "about": "Plane-wave PAW DFT, with waves that fade out about a cutoff of 510 eV and end at 561, the one k-point (¼, ¼, ¼) and 0.01 eV of Gaussian smearing. The meta-GGA r²SCAN and the screened hybrid HSE06 each relaxed all the atoms, at a fixed lattice. Each cell is a periodic stack of 200 to 350 atoms or so, and a charge's images are corrected for in a model of layered dielectrics. Each charge has the lowest form that a search found near that site with the charge kept at the defect. Where a level lies outside the stack's gap, one of its charges is only metastable, and may lie several eV over a form that gives its carrier to the bands. A layer's band edges are calculated apart, in the same functional on a k-mesh, and lined up by the potential at its inner atoms. They are the bulk material's, and lack a thin layer's confinement, though a monolayer's are those of the lone sheet. A crystal's have r²SCAN's shift from spin–orbit coupling, which nothing else has, and a glass's lie in the tails of its bands. Against 10 measured levels of dangling bonds at Si and SiC under SiO₂, HSE06 was 0.58 eV off on average (28% of the gap). That failed our check, as it did no better between like cases than predicting no change. On Si its +1/0 levels were on average 0.31 eV too low (28%), and its 0/−1 levels 0.13 eV too high (12%). On SiC those of a C adatom over a second-layer C, which may not be the measured centre, were 2.01 eV too high (62%). Against 46 measured levels of main-group defects in bulk crystals, placed in the middle of such stacks' channels, HSE06 gave a value for 43, and was 0.13 eV off on average (7% of the gap). That missed our marks, but beat predicting no change between like cases. Against 24 measured levels of transition metals placed likewise, HSE06 was 0.18 eV off on average (13% of the gap). That passed our check. Against 9 measured levels in insulators, which are less surely assigned, HSE06 gave a value for 7, and was 0.54 eV off on average (8% of the insulator's calculated gap), mostly too low. That missed our marks, but beat predicting no change between like cases. Against 36 measured valence offsets at insulators, HSE06 was 0.73 eV off on average (36% of their size), mostly too low. That missed our marks, but beat predicting no change between like cases. HSE06's isotropic hyperfine couplings were a median of 22% from 9 measured ones. That missed our marks, but beat predicting no change between like cases. On SiO₂ on Si(001) (model 3): The disorder of so small a cell leaves a built-in field of about 0.5 V/nm in the film, in HSE06, which shifts its levels with depth."}, {"for": ["25%: a dangling bond on Si, backed by three Si, 0.8 Å into the Si₀.₇₅Ge₀.₂₅ from interface 2, strained Si₀.₇₅Ge₀.₂₅(001) under SiO₂ (at H110), from the valence edge of Si₀.₇₅Ge₀.₂₅"], "about": "Plane-wave PAW DFT, with waves that fade out about a cutoff of 510 eV and end at 561, the one k-point (¼, ¼, ¼) and 0.01 eV of Gaussian smearing. The meta-GGA r²SCAN and the screened hybrid HSE06 each relaxed all the atoms, at a fixed lattice. Each cell is a periodic stack of 200 to 350 atoms or so, and a charge's images are corrected for in a model of layered dielectrics. Each charge has the lowest form that a search found near that site with the charge kept at the defect. Where a level lies outside the stack's gap, one of its charges is only metastable, and may lie several eV over a form that gives its carrier to the bands. A layer's band edges are calculated apart, in the same functional on a k-mesh, and lined up by the potential at its inner atoms. They are the bulk material's, and lack a thin layer's confinement, though a monolayer's are those of the lone sheet. A crystal's have r²SCAN's shift from spin–orbit coupling, which nothing else has, and a glass's lie in the tails of its bands. Against 10 measured levels of dangling bonds at Si and SiC under SiO₂, HSE06 was 0.58 eV off on average (28% of the gap). That failed our check, as it did no better between like cases than predicting no change. On Si its +1/0 levels were on average 0.31 eV too low (28%), and its 0/−1 levels 0.13 eV too high (12%). On SiC those of a C adatom over a second-layer C, which may not be the measured centre, were 2.01 eV too high (62%). Against 46 measured levels of main-group defects in bulk crystals, placed in the middle of such stacks' channels, HSE06 gave a value for 43, and was 0.13 eV off on average (7% of the gap). That missed our marks, but beat predicting no change between like cases. Against 24 measured levels of transition metals placed likewise, HSE06 was 0.18 eV off on average (13% of the gap). That passed our check. Against 9 measured levels in insulators, which are less surely assigned, HSE06 gave a value for 7, and was 0.54 eV off on average (8% of the insulator's calculated gap), mostly too low. That missed our marks, but beat predicting no change between like cases. Against 36 measured valence offsets at insulators, HSE06 was 0.73 eV off on average (36% of their size), mostly too low. That missed our marks, but beat predicting no change between like cases. HSE06's isotropic hyperfine couplings were a median of 22% from 9 measured ones. That missed our marks, but beat predicting no change between like cases. On SiO₂ on strained Si₀.₇₅Ge₀.₂₅(001): The disorder of so small a cell leaves a built-in field of about 0.5 V/nm in the film, in HSE06, which shifts its levels with depth. The alloy's order has two planes of pure Si and two of half Ge in turn, which a trend with depth will follow. The three planes beside interface 2 have no Ge."}, {"for": ["50%: a dangling bond on Si, backed by two Si and one Ge, 0.8 Å into the Si₀.₅Ge₀.₅ from interface 2, strained Si₀.₅Ge₀.₅(001) under SiO₂ (at H110), from the valence edge of Si₀.₅Ge₀.₅"], "about": "Plane-wave PAW DFT, with waves that fade out about a cutoff of 510 eV and end at 561, the one k-point (¼, ¼, ¼) and 0.01 eV of Gaussian smearing. The meta-GGA r²SCAN and the screened hybrid HSE06 each relaxed all the atoms, at a fixed lattice. Each cell is a periodic stack of 200 to 350 atoms or so, and a charge's images are corrected for in a model of layered dielectrics. Each charge has the lowest form that a search found near that site with the charge kept at the defect. Where a level lies outside the stack's gap, one of its charges is only metastable, and may lie several eV over a form that gives its carrier to the bands. A layer's band edges are calculated apart, in the same functional on a k-mesh, and lined up by the potential at its inner atoms. They are the bulk material's, and lack a thin layer's confinement, though a monolayer's are those of the lone sheet. A crystal's have r²SCAN's shift from spin–orbit coupling, which nothing else has, and a glass's lie in the tails of its bands. Against 10 measured levels of dangling bonds at Si and SiC under SiO₂, HSE06 was 0.58 eV off on average (28% of the gap). That failed our check, as it did no better between like cases than predicting no change. On Si its +1/0 levels were on average 0.31 eV too low (28%), and its 0/−1 levels 0.13 eV too high (12%). On SiC those of a C adatom over a second-layer C, which may not be the measured centre, were 2.01 eV too high (62%). Against 46 measured levels of main-group defects in bulk crystals, placed in the middle of such stacks' channels, HSE06 gave a value for 43, and was 0.13 eV off on average (7% of the gap). That missed our marks, but beat predicting no change between like cases. Against 24 measured levels of transition metals placed likewise, HSE06 was 0.18 eV off on average (13% of the gap). That passed our check. Against 9 measured levels in insulators, which are less surely assigned, HSE06 gave a value for 7, and was 0.54 eV off on average (8% of the insulator's calculated gap), mostly too low. That missed our marks, but beat predicting no change between like cases. Against 36 measured valence offsets at insulators, HSE06 was 0.73 eV off on average (36% of their size), mostly too low. That missed our marks, but beat predicting no change between like cases. HSE06's isotropic hyperfine couplings were a median of 22% from 9 measured ones. That missed our marks, but beat predicting no change between like cases. On SiO₂ on strained Si₀.₅Ge₀.₅(001): The disorder of so small a cell leaves a built-in field of about 0.5 V/nm in the film, in HSE06, which shifts its levels with depth."}], "members": [{"member": "0%: a dangling bond on Si, backed by three Si, 0.9 Å into the Si from interface 2, Si(001) under SiO₂ (at H110), from the valence edge of Si", "HSE06": -0.12, "HISS": -0.02, "TASK": -0.42, "r²SCAN": -0.3}, {"member": "25%: a dangling bond on Si, backed by three Si, 0.8 Å into the Si₀.₇₅Ge₀.₂₅ from interface 2, strained Si₀.₇₅Ge₀.₂₅(001) under SiO₂ (at H110), from the valence edge of Si₀.₇₅Ge₀.₂₅", "HSE06": -0.31, "HISS": -0.24, "TASK": -0.58}, {"member": "50%: a dangling bond on Si, backed by two Si and one Ge, 0.8 Å into the Si₀.₅Ge₀.₅ from interface 2, strained Si₀.₅Ge₀.₅(001) under SiO₂ (at H110), from the valence edge of Si₀.₅Ge₀.₅", "HSE06": -0.44, "HISS": -0.41, "TASK": -0.66}], "agreement": {"margin": 0.05, "HISS against HSE06": {"on_each_member's_sign": {"agree": 2, "disagree": 0, "too_close_to_tell": 1}, "on_each_pair's_order": {"agree": 3, "disagree": 0}, "mean_difference": 0.0667, "mean_absolute_difference_as_percent_of_the_mean_size": 23.0, "mean_absolute_difference_in_changes_between_members_as_percent_of_their_mean_size": 21.9}, "TASK against HSE06": {"on_each_member's_sign": {"agree": 3, "disagree": 0}, "on_each_pair's_order": {"agree": 3, "disagree": 0}, "mean_difference": -0.263, "mean_absolute_difference_as_percent_of_the_mean_size": 90.8, "mean_absolute_difference_in_changes_between_members_as_percent_of_their_mean_size": 25.0}}}, {"quantity": "the level 0/−1, in eV over the valence edge that each member names", "methods_and_checks": [{"for": ["0%: a dangling bond on Si, backed by three Si, 0.9 Å into the Si from interface 2, Si(001) under SiO₂ (at H110), from the valence edge of Si"], "about": "Plane-wave PAW DFT, with waves that fade out about a cutoff of 510 eV and end at 561, the one k-point (¼, ¼, ¼) and 0.01 eV of Gaussian smearing. The meta-GGA r²SCAN and the screened hybrid HSE06 each relaxed all the atoms, at a fixed lattice. Each cell is a periodic stack of 200 to 350 atoms or so, and a charge's images are corrected for in a model of layered dielectrics. Each charge has the lowest form that a search found near that site with the charge kept at the defect. Where a level lies outside the stack's gap, one of its charges is only metastable, and may lie several eV over a form that gives its carrier to the bands. A layer's band edges are calculated apart, in the same functional on a k-mesh, and lined up by the potential at its inner atoms. They are the bulk material's, and lack a thin layer's confinement, though a monolayer's are those of the lone sheet. A crystal's have r²SCAN's shift from spin–orbit coupling, which nothing else has, and a glass's lie in the tails of its bands. Against 10 measured levels of dangling bonds at Si and SiC under SiO₂, HSE06 was 0.58 eV off on average (28% of the gap). That failed our check, as it did no better between like cases than predicting no change. On Si its +1/0 levels were on average 0.31 eV too low (28%), and its 0/−1 levels 0.13 eV too high (12%). On SiC those of a C adatom over a second-layer C, which may not be the measured centre, were 2.01 eV too high (62%). Against 46 measured levels of main-group defects in bulk crystals, placed in the middle of such stacks' channels, HSE06 gave a value for 43, and was 0.13 eV off on average (7% of the gap). That missed our marks, but beat predicting no change between like cases. Against 24 measured levels of transition metals placed likewise, HSE06 was 0.18 eV off on average (13% of the gap). That passed our check. Against 9 measured levels in insulators, which are less surely assigned, HSE06 gave a value for 7, and was 0.54 eV off on average (8% of the insulator's calculated gap), mostly too low. That missed our marks, but beat predicting no change between like cases. Against 36 measured valence offsets at insulators, HSE06 was 0.73 eV off on average (36% of their size), mostly too low. That missed our marks, but beat predicting no change between like cases. HSE06's isotropic hyperfine couplings were a median of 22% from 9 measured ones. That missed our marks, but beat predicting no change between like cases. On SiO₂ on Si(001) (model 3): The disorder of so small a cell leaves a built-in field of about 0.5 V/nm in the film, in HSE06, which shifts its levels with depth."}, {"for": ["25%: a dangling bond on Si, backed by three Si, 0.8 Å into the Si₀.₇₅Ge₀.₂₅ from interface 2, strained Si₀.₇₅Ge₀.₂₅(001) under SiO₂ (at H110), from the valence edge of Si₀.₇₅Ge₀.₂₅"], "about": "Plane-wave PAW DFT, with waves that fade out about a cutoff of 510 eV and end at 561, the one k-point (¼, ¼, ¼) and 0.01 eV of Gaussian smearing. The meta-GGA r²SCAN and the screened hybrid HSE06 each relaxed all the atoms, at a fixed lattice. Each cell is a periodic stack of 200 to 350 atoms or so, and a charge's images are corrected for in a model of layered dielectrics. Each charge has the lowest form that a search found near that site with the charge kept at the defect. Where a level lies outside the stack's gap, one of its charges is only metastable, and may lie several eV over a form that gives its carrier to the bands. A layer's band edges are calculated apart, in the same functional on a k-mesh, and lined up by the potential at its inner atoms. They are the bulk material's, and lack a thin layer's confinement, though a monolayer's are those of the lone sheet. A crystal's have r²SCAN's shift from spin–orbit coupling, which nothing else has, and a glass's lie in the tails of its bands. Against 10 measured levels of dangling bonds at Si and SiC under SiO₂, HSE06 was 0.58 eV off on average (28% of the gap). That failed our check, as it did no better between like cases than predicting no change. On Si its +1/0 levels were on average 0.31 eV too low (28%), and its 0/−1 levels 0.13 eV too high (12%). On SiC those of a C adatom over a second-layer C, which may not be the measured centre, were 2.01 eV too high (62%). Against 46 measured levels of main-group defects in bulk crystals, placed in the middle of such stacks' channels, HSE06 gave a value for 43, and was 0.13 eV off on average (7% of the gap). That missed our marks, but beat predicting no change between like cases. Against 24 measured levels of transition metals placed likewise, HSE06 was 0.18 eV off on average (13% of the gap). That passed our check. Against 9 measured levels in insulators, which are less surely assigned, HSE06 gave a value for 7, and was 0.54 eV off on average (8% of the insulator's calculated gap), mostly too low. That missed our marks, but beat predicting no change between like cases. Against 36 measured valence offsets at insulators, HSE06 was 0.73 eV off on average (36% of their size), mostly too low. That missed our marks, but beat predicting no change between like cases. HSE06's isotropic hyperfine couplings were a median of 22% from 9 measured ones. That missed our marks, but beat predicting no change between like cases. On SiO₂ on strained Si₀.₇₅Ge₀.₂₅(001): The disorder of so small a cell leaves a built-in field of about 0.5 V/nm in the film, in HSE06, which shifts its levels with depth. The alloy's order has two planes of pure Si and two of half Ge in turn, which a trend with depth will follow. The three planes beside interface 2 have no Ge."}, {"for": ["50%: a dangling bond on Si, backed by two Si and one Ge, 0.8 Å into the Si₀.₅Ge₀.₅ from interface 2, strained Si₀.₅Ge₀.₅(001) under SiO₂ (at H110), from the valence edge of Si₀.₅Ge₀.₅"], "about": "Plane-wave PAW DFT, with waves that fade out about a cutoff of 510 eV and end at 561, the one k-point (¼, ¼, ¼) and 0.01 eV of Gaussian smearing. The meta-GGA r²SCAN and the screened hybrid HSE06 each relaxed all the atoms, at a fixed lattice. Each cell is a periodic stack of 200 to 350 atoms or so, and a charge's images are corrected for in a model of layered dielectrics. Each charge has the lowest form that a search found near that site with the charge kept at the defect. Where a level lies outside the stack's gap, one of its charges is only metastable, and may lie several eV over a form that gives its carrier to the bands. A layer's band edges are calculated apart, in the same functional on a k-mesh, and lined up by the potential at its inner atoms. They are the bulk material's, and lack a thin layer's confinement, though a monolayer's are those of the lone sheet. A crystal's have r²SCAN's shift from spin–orbit coupling, which nothing else has, and a glass's lie in the tails of its bands. Against 10 measured levels of dangling bonds at Si and SiC under SiO₂, HSE06 was 0.58 eV off on average (28% of the gap). That failed our check, as it did no better between like cases than predicting no change. On Si its +1/0 levels were on average 0.31 eV too low (28%), and its 0/−1 levels 0.13 eV too high (12%). On SiC those of a C adatom over a second-layer C, which may not be the measured centre, were 2.01 eV too high (62%). Against 46 measured levels of main-group defects in bulk crystals, placed in the middle of such stacks' channels, HSE06 gave a value for 43, and was 0.13 eV off on average (7% of the gap). That missed our marks, but beat predicting no change between like cases. Against 24 measured levels of transition metals placed likewise, HSE06 was 0.18 eV off on average (13% of the gap). That passed our check. Against 9 measured levels in insulators, which are less surely assigned, HSE06 gave a value for 7, and was 0.54 eV off on average (8% of the insulator's calculated gap), mostly too low. That missed our marks, but beat predicting no change between like cases. Against 36 measured valence offsets at insulators, HSE06 was 0.73 eV off on average (36% of their size), mostly too low. That missed our marks, but beat predicting no change between like cases. HSE06's isotropic hyperfine couplings were a median of 22% from 9 measured ones. That missed our marks, but beat predicting no change between like cases. On SiO₂ on strained Si₀.₅Ge₀.₅(001): The disorder of so small a cell leaves a built-in field of about 0.5 V/nm in the film, in HSE06, which shifts its levels with depth."}], "members": [{"member": "0%: a dangling bond on Si, backed by three Si, 0.9 Å into the Si from interface 2, Si(001) under SiO₂ (at H110), from the valence edge of Si", "HSE06": 0.94, "HISS": 1.28, "TASK": 0.77, "r²SCAN": 0.67}, {"member": "25%: a dangling bond on Si, backed by three Si, 0.8 Å into the Si₀.₇₅Ge₀.₂₅ from interface 2, strained Si₀.₇₅Ge₀.₂₅(001) under SiO₂ (at H110), from the valence edge of Si₀.₇₅Ge₀.₂₅", "HSE06": 0.68, "HISS": 1.0, "TASK": 0.53, "r²SCAN": 0.44}, {"member": "50%: a dangling bond on Si, backed by two Si and one Ge, 0.8 Å into the Si₀.₅Ge₀.₅ from interface 2, strained Si₀.₅Ge₀.₅(001) under SiO₂ (at H110), from the valence edge of Si₀.₅Ge₀.₅", "HSE06": 0.41, "HISS": 0.72, "TASK": 0.32, "r²SCAN": 0.2}], "agreement": {"margin": 0.05, "HISS against HSE06": {"on_each_member's_sign": {"agree": 3, "disagree": 0}, "on_each_pair's_order": {"agree": 3, "disagree": 0}, "mean_difference": 0.323, "mean_absolute_difference_as_percent_of_the_mean_size": 47.8, "mean_absolute_difference_in_changes_between_members_as_percent_of_their_mean_size": 5.7}, "TASK against HSE06": {"on_each_member's_sign": {"agree": 3, "disagree": 0}, "on_each_pair's_order": {"agree": 3, "disagree": 0}, "mean_difference": -0.137, "mean_absolute_difference_as_percent_of_the_mean_size": 20.2, "mean_absolute_difference_in_changes_between_members_as_percent_of_their_mean_size": 15.1}, "r²SCAN against HSE06": {"on_each_member's_sign": {"agree": 3, "disagree": 0}, "on_each_pair's_order": {"agree": 3, "disagree": 0}, "mean_difference": -0.24, "mean_absolute_difference_as_percent_of_the_mean_size": 35.5, "mean_absolute_difference_in_changes_between_members_as_percent_of_their_mean_size": 11.3}}}, {"quantity": "the formation energy of charge +1, in eV, from the site with its H, with atoms exchanged with their elements and the Fermi level at the valence edge that each member names", "methods_and_checks": [{"for": ["0%: a dangling bond on Si, backed by three Si, 0.9 Å into the Si from interface 2, Si(001) under SiO₂ (at H110), from the valence edge of Si"], "about": "Plane-wave PAW DFT, with waves that fade out about a cutoff of 510 eV and end at 561, the one k-point (¼, ¼, ¼) and 0.01 eV of Gaussian smearing. The meta-GGA r²SCAN and the screened hybrid HSE06 each relaxed all the atoms, at a fixed lattice. Each cell is a periodic stack of 200 to 350 atoms or so, and a charge's images are corrected for in a model of layered dielectrics. Each charge has the lowest form that a search found near that site with the charge kept at the defect. Where a level lies outside the stack's gap, one of its charges is only metastable, and may lie several eV over a form that gives its carrier to the bands. A layer's band edges are calculated apart, in the same functional on a k-mesh, and lined up by the potential at its inner atoms. They are the bulk material's, and lack a thin layer's confinement, though a monolayer's are those of the lone sheet. A crystal's have r²SCAN's shift from spin–orbit coupling, which nothing else has, and a glass's lie in the tails of its bands. Against 10 measured levels of dangling bonds at Si and SiC under SiO₂, HSE06 was 0.58 eV off on average (28% of the gap). That failed our check, as it did no better between like cases than predicting no change. On Si its +1/0 levels were on average 0.31 eV too low (28%), and its 0/−1 levels 0.13 eV too high (12%). On SiC those of a C adatom over a second-layer C, which may not be the measured centre, were 2.01 eV too high (62%). Against 46 measured levels of main-group defects in bulk crystals, placed in the middle of such stacks' channels, HSE06 gave a value for 43, and was 0.13 eV off on average (7% of the gap). That missed our marks, but beat predicting no change between like cases. Against 24 measured levels of transition metals placed likewise, HSE06 was 0.18 eV off on average (13% of the gap). That passed our check. Against 9 measured levels in insulators, which are less surely assigned, HSE06 gave a value for 7, and was 0.54 eV off on average (8% of the insulator's calculated gap), mostly too low. That missed our marks, but beat predicting no change between like cases. Against 36 measured valence offsets at insulators, HSE06 was 0.73 eV off on average (36% of their size), mostly too low. That missed our marks, but beat predicting no change between like cases. HSE06's isotropic hyperfine couplings were a median of 22% from 9 measured ones. That missed our marks, but beat predicting no change between like cases. On SiO₂ on Si(001) (model 3): The disorder of so small a cell leaves a built-in field of about 0.5 V/nm in the film, in HSE06, which shifts its levels with depth."}, {"for": ["25%: a dangling bond on Si, backed by three Si, 0.8 Å into the Si₀.₇₅Ge₀.₂₅ from interface 2, strained Si₀.₇₅Ge₀.₂₅(001) under SiO₂ (at H110), from the valence edge of Si₀.₇₅Ge₀.₂₅"], "about": "Plane-wave PAW DFT, with waves that fade out about a cutoff of 510 eV and end at 561, the one k-point (¼, ¼, ¼) and 0.01 eV of Gaussian smearing. The meta-GGA r²SCAN and the screened hybrid HSE06 each relaxed all the atoms, at a fixed lattice. Each cell is a periodic stack of 200 to 350 atoms or so, and a charge's images are corrected for in a model of layered dielectrics. Each charge has the lowest form that a search found near that site with the charge kept at the defect. Where a level lies outside the stack's gap, one of its charges is only metastable, and may lie several eV over a form that gives its carrier to the bands. A layer's band edges are calculated apart, in the same functional on a k-mesh, and lined up by the potential at its inner atoms. They are the bulk material's, and lack a thin layer's confinement, though a monolayer's are those of the lone sheet. A crystal's have r²SCAN's shift from spin–orbit coupling, which nothing else has, and a glass's lie in the tails of its bands. Against 10 measured levels of dangling bonds at Si and SiC under SiO₂, HSE06 was 0.58 eV off on average (28% of the gap). That failed our check, as it did no better between like cases than predicting no change. On Si its +1/0 levels were on average 0.31 eV too low (28%), and its 0/−1 levels 0.13 eV too high (12%). On SiC those of a C adatom over a second-layer C, which may not be the measured centre, were 2.01 eV too high (62%). Against 46 measured levels of main-group defects in bulk crystals, placed in the middle of such stacks' channels, HSE06 gave a value for 43, and was 0.13 eV off on average (7% of the gap). That missed our marks, but beat predicting no change between like cases. Against 24 measured levels of transition metals placed likewise, HSE06 was 0.18 eV off on average (13% of the gap). That passed our check. Against 9 measured levels in insulators, which are less surely assigned, HSE06 gave a value for 7, and was 0.54 eV off on average (8% of the insulator's calculated gap), mostly too low. That missed our marks, but beat predicting no change between like cases. Against 36 measured valence offsets at insulators, HSE06 was 0.73 eV off on average (36% of their size), mostly too low. That missed our marks, but beat predicting no change between like cases. HSE06's isotropic hyperfine couplings were a median of 22% from 9 measured ones. That missed our marks, but beat predicting no change between like cases. On SiO₂ on strained Si₀.₇₅Ge₀.₂₅(001): The disorder of so small a cell leaves a built-in field of about 0.5 V/nm in the film, in HSE06, which shifts its levels with depth. The alloy's order has two planes of pure Si and two of half Ge in turn, which a trend with depth will follow. The three planes beside interface 2 have no Ge."}, {"for": ["50%: a dangling bond on Si, backed by two Si and one Ge, 0.8 Å into the Si₀.₅Ge₀.₅ from interface 2, strained Si₀.₅Ge₀.₅(001) under SiO₂ (at H110), from the valence edge of Si₀.₅Ge₀.₅"], "about": "Plane-wave PAW DFT, with waves that fade out about a cutoff of 510 eV and end at 561, the one k-point (¼, ¼, ¼) and 0.01 eV of Gaussian smearing. The meta-GGA r²SCAN and the screened hybrid HSE06 each relaxed all the atoms, at a fixed lattice. Each cell is a periodic stack of 200 to 350 atoms or so, and a charge's images are corrected for in a model of layered dielectrics. Each charge has the lowest form that a search found near that site with the charge kept at the defect. Where a level lies outside the stack's gap, one of its charges is only metastable, and may lie several eV over a form that gives its carrier to the bands. A layer's band edges are calculated apart, in the same functional on a k-mesh, and lined up by the potential at its inner atoms. They are the bulk material's, and lack a thin layer's confinement, though a monolayer's are those of the lone sheet. A crystal's have r²SCAN's shift from spin–orbit coupling, which nothing else has, and a glass's lie in the tails of its bands. Against 10 measured levels of dangling bonds at Si and SiC under SiO₂, HSE06 was 0.58 eV off on average (28% of the gap). That failed our check, as it did no better between like cases than predicting no change. On Si its +1/0 levels were on average 0.31 eV too low (28%), and its 0/−1 levels 0.13 eV too high (12%). On SiC those of a C adatom over a second-layer C, which may not be the measured centre, were 2.01 eV too high (62%). Against 46 measured levels of main-group defects in bulk crystals, placed in the middle of such stacks' channels, HSE06 gave a value for 43, and was 0.13 eV off on average (7% of the gap). That missed our marks, but beat predicting no change between like cases. Against 24 measured levels of transition metals placed likewise, HSE06 was 0.18 eV off on average (13% of the gap). That passed our check. Against 9 measured levels in insulators, which are less surely assigned, HSE06 gave a value for 7, and was 0.54 eV off on average (8% of the insulator's calculated gap), mostly too low. That missed our marks, but beat predicting no change between like cases. Against 36 measured valence offsets at insulators, HSE06 was 0.73 eV off on average (36% of their size), mostly too low. That missed our marks, but beat predicting no change between like cases. HSE06's isotropic hyperfine couplings were a median of 22% from 9 measured ones. That missed our marks, but beat predicting no change between like cases. On SiO₂ on strained Si₀.₅Ge₀.₅(001): The disorder of so small a cell leaves a built-in field of about 0.5 V/nm in the film, in HSE06, which shifts its levels with depth."}], "members": [{"member": "0%: a dangling bond on Si, backed by three Si, 0.9 Å into the Si from interface 2, Si(001) under SiO₂ (at H110), from the valence edge of Si", "HSE06": 1.22, "HISS": 1.19, "r²SCAN": 1.35}, {"member": "25%: a dangling bond on Si, backed by three Si, 0.8 Å into the Si₀.₇₅Ge₀.₂₅ from interface 2, strained Si₀.₇₅Ge₀.₂₅(001) under SiO₂ (at H110), from the valence edge of Si₀.₇₅Ge₀.₂₅", "HSE06": 1.4, "HISS": 1.4}, {"member": "50%: a dangling bond on Si, backed by two Si and one Ge, 0.8 Å into the Si₀.₅Ge₀.₅ from interface 2, strained Si₀.₅Ge₀.₅(001) under SiO₂ (at H110), from the valence edge of Si₀.₅Ge₀.₅", "HSE06": 1.54, "HISS": 1.6}], "agreement": {"margin": 0.05, "all methods": {"on_each_member's_sign": {"agree": 3, "disagree": 0}, "on_each_pair's_order": {"agree": 3, "disagree": 0}}, "HISS against HSE06": {"on_each_member's_sign": {"agree": 3, "disagree": 0}, "on_each_pair's_order": {"agree": 3, "disagree": 0}, "mean_difference": 0.01, "mean_absolute_difference_as_percent_of_the_mean_size": 2.2, "mean_absolute_difference_in_changes_between_members_as_percent_of_their_mean_size": 28.1}}}, {"quantity": "the formation energy of charge 0, in eV, from the site with its H, with atoms exchanged with their elements", "methods_and_checks": [{"for": ["0%: a dangling bond on Si, backed by three Si, 0.9 Å into the Si from interface 2, Si(001) under SiO₂ (at H110), from the valence edge of Si"], "about": "Plane-wave PAW DFT, with waves that fade out about a cutoff of 510 eV and end at 561, the one k-point (¼, ¼, ¼) and 0.01 eV of Gaussian smearing. The meta-GGA r²SCAN and the screened hybrid HSE06 each relaxed all the atoms, at a fixed lattice. Each cell is a periodic stack of 200 to 350 atoms or so, and a charge's images are corrected for in a model of layered dielectrics. Each charge has the lowest form that a search found near that site with the charge kept at the defect. Where a level lies outside the stack's gap, one of its charges is only metastable, and may lie several eV over a form that gives its carrier to the bands. A layer's band edges are calculated apart, in the same functional on a k-mesh, and lined up by the potential at its inner atoms. They are the bulk material's, and lack a thin layer's confinement, though a monolayer's are those of the lone sheet. A crystal's have r²SCAN's shift from spin–orbit coupling, which nothing else has, and a glass's lie in the tails of its bands. Against 10 measured levels of dangling bonds at Si and SiC under SiO₂, HSE06 was 0.58 eV off on average (28% of the gap). That failed our check, as it did no better between like cases than predicting no change. On Si its +1/0 levels were on average 0.31 eV too low (28%), and its 0/−1 levels 0.13 eV too high (12%). On SiC those of a C adatom over a second-layer C, which may not be the measured centre, were 2.01 eV too high (62%). Against 46 measured levels of main-group defects in bulk crystals, placed in the middle of such stacks' channels, HSE06 gave a value for 43, and was 0.13 eV off on average (7% of the gap). That missed our marks, but beat predicting no change between like cases. Against 24 measured levels of transition metals placed likewise, HSE06 was 0.18 eV off on average (13% of the gap). That passed our check. Against 9 measured levels in insulators, which are less surely assigned, HSE06 gave a value for 7, and was 0.54 eV off on average (8% of the insulator's calculated gap), mostly too low. That missed our marks, but beat predicting no change between like cases. Against 36 measured valence offsets at insulators, HSE06 was 0.73 eV off on average (36% of their size), mostly too low. That missed our marks, but beat predicting no change between like cases. HSE06's isotropic hyperfine couplings were a median of 22% from 9 measured ones. That missed our marks, but beat predicting no change between like cases. On SiO₂ on Si(001) (model 3): The disorder of so small a cell leaves a built-in field of about 0.5 V/nm in the film, in HSE06, which shifts its levels with depth."}, {"for": ["25%: a dangling bond on Si, backed by three Si, 0.8 Å into the Si₀.₇₅Ge₀.₂₅ from interface 2, strained Si₀.₇₅Ge₀.₂₅(001) under SiO₂ (at H110), from the valence edge of Si₀.₇₅Ge₀.₂₅"], "about": "Plane-wave PAW DFT, with waves that fade out about a cutoff of 510 eV and end at 561, the one k-point (¼, ¼, ¼) and 0.01 eV of Gaussian smearing. The meta-GGA r²SCAN and the screened hybrid HSE06 each relaxed all the atoms, at a fixed lattice. Each cell is a periodic stack of 200 to 350 atoms or so, and a charge's images are corrected for in a model of layered dielectrics. Each charge has the lowest form that a search found near that site with the charge kept at the defect. Where a level lies outside the stack's gap, one of its charges is only metastable, and may lie several eV over a form that gives its carrier to the bands. A layer's band edges are calculated apart, in the same functional on a k-mesh, and lined up by the potential at its inner atoms. They are the bulk material's, and lack a thin layer's confinement, though a monolayer's are those of the lone sheet. A crystal's have r²SCAN's shift from spin–orbit coupling, which nothing else has, and a glass's lie in the tails of its bands. Against 10 measured levels of dangling bonds at Si and SiC under SiO₂, HSE06 was 0.58 eV off on average (28% of the gap). That failed our check, as it did no better between like cases than predicting no change. On Si its +1/0 levels were on average 0.31 eV too low (28%), and its 0/−1 levels 0.13 eV too high (12%). On SiC those of a C adatom over a second-layer C, which may not be the measured centre, were 2.01 eV too high (62%). Against 46 measured levels of main-group defects in bulk crystals, placed in the middle of such stacks' channels, HSE06 gave a value for 43, and was 0.13 eV off on average (7% of the gap). That missed our marks, but beat predicting no change between like cases. Against 24 measured levels of transition metals placed likewise, HSE06 was 0.18 eV off on average (13% of the gap). That passed our check. Against 9 measured levels in insulators, which are less surely assigned, HSE06 gave a value for 7, and was 0.54 eV off on average (8% of the insulator's calculated gap), mostly too low. That missed our marks, but beat predicting no change between like cases. Against 36 measured valence offsets at insulators, HSE06 was 0.73 eV off on average (36% of their size), mostly too low. That missed our marks, but beat predicting no change between like cases. HSE06's isotropic hyperfine couplings were a median of 22% from 9 measured ones. That missed our marks, but beat predicting no change between like cases. On SiO₂ on strained Si₀.₇₅Ge₀.₂₅(001): The disorder of so small a cell leaves a built-in field of about 0.5 V/nm in the film, in HSE06, which shifts its levels with depth. The alloy's order has two planes of pure Si and two of half Ge in turn, which a trend with depth will follow. The three planes beside interface 2 have no Ge."}, {"for": ["50%: a dangling bond on Si, backed by two Si and one Ge, 0.8 Å into the Si₀.₅Ge₀.₅ from interface 2, strained Si₀.₅Ge₀.₅(001) under SiO₂ (at H110), from the valence edge of Si₀.₅Ge₀.₅"], "about": "Plane-wave PAW DFT, with waves that fade out about a cutoff of 510 eV and end at 561, the one k-point (¼, ¼, ¼) and 0.01 eV of Gaussian smearing. The meta-GGA r²SCAN and the screened hybrid HSE06 each relaxed all the atoms, at a fixed lattice. Each cell is a periodic stack of 200 to 350 atoms or so, and a charge's images are corrected for in a model of layered dielectrics. Each charge has the lowest form that a search found near that site with the charge kept at the defect. Where a level lies outside the stack's gap, one of its charges is only metastable, and may lie several eV over a form that gives its carrier to the bands. A layer's band edges are calculated apart, in the same functional on a k-mesh, and lined up by the potential at its inner atoms. They are the bulk material's, and lack a thin layer's confinement, though a monolayer's are those of the lone sheet. A crystal's have r²SCAN's shift from spin–orbit coupling, which nothing else has, and a glass's lie in the tails of its bands. Against 10 measured levels of dangling bonds at Si and SiC under SiO₂, HSE06 was 0.58 eV off on average (28% of the gap). That failed our check, as it did no better between like cases than predicting no change. On Si its +1/0 levels were on average 0.31 eV too low (28%), and its 0/−1 levels 0.13 eV too high (12%). On SiC those of a C adatom over a second-layer C, which may not be the measured centre, were 2.01 eV too high (62%). Against 46 measured levels of main-group defects in bulk crystals, placed in the middle of such stacks' channels, HSE06 gave a value for 43, and was 0.13 eV off on average (7% of the gap). That missed our marks, but beat predicting no change between like cases. Against 24 measured levels of transition metals placed likewise, HSE06 was 0.18 eV off on average (13% of the gap). That passed our check. Against 9 measured levels in insulators, which are less surely assigned, HSE06 gave a value for 7, and was 0.54 eV off on average (8% of the insulator's calculated gap), mostly too low. That missed our marks, but beat predicting no change between like cases. Against 36 measured valence offsets at insulators, HSE06 was 0.73 eV off on average (36% of their size), mostly too low. That missed our marks, but beat predicting no change between like cases. HSE06's isotropic hyperfine couplings were a median of 22% from 9 measured ones. That missed our marks, but beat predicting no change between like cases. On SiO₂ on strained Si₀.₅Ge₀.₅(001): The disorder of so small a cell leaves a built-in field of about 0.5 V/nm in the film, in HSE06, which shifts its levels with depth."}], "members": [{"member": "0%: a dangling bond on Si, backed by three Si, 0.9 Å into the Si from interface 2, Si(001) under SiO₂ (at H110), from the valence edge of Si", "HSE06": 1.1, "HISS": 1.17, "r²SCAN": 1.05}, {"member": "25%: a dangling bond on Si, backed by three Si, 0.8 Å into the Si₀.₇₅Ge₀.₂₅ from interface 2, strained Si₀.₇₅Ge₀.₂₅(001) under SiO₂ (at H110), from the valence edge of Si₀.₇₅Ge₀.₂₅", "HSE06": 1.09, "HISS": 1.16, "r²SCAN": 1.04}, {"member": "50%: a dangling bond on Si, backed by two Si and one Ge, 0.8 Å into the Si₀.₅Ge₀.₅ from interface 2, strained Si₀.₅Ge₀.₅(001) under SiO₂ (at H110), from the valence edge of Si₀.₅Ge₀.₅", "HSE06": 1.11, "HISS": 1.18, "r²SCAN": 1.06}], "agreement": {"margin": 0.05, "all methods": {"on_each_member's_sign": {"agree": 3, "disagree": 0}, "on_each_pair's_order": {"agree": 0, "disagree": 0, "too_close_to_tell": 3}}, "HISS against HSE06": {"on_each_member's_sign": {"agree": 3, "disagree": 0}, "on_each_pair's_order": {"agree": 0, "disagree": 0, "too_close_to_tell": 3}, "mean_difference": 0.07, "mean_absolute_difference_as_percent_of_the_mean_size": 6.4, "mean_absolute_difference_in_changes_between_members_as_percent_of_their_mean_size": null}, "r²SCAN against HSE06": {"on_each_member's_sign": {"agree": 3, "disagree": 0}, "on_each_pair's_order": {"agree": 0, "disagree": 0, "too_close_to_tell": 3}, "mean_difference": -0.05, "mean_absolute_difference_as_percent_of_the_mean_size": 4.5, "mean_absolute_difference_in_changes_between_members_as_percent_of_their_mean_size": null}}}, {"quantity": "the formation energy of charge −1, in eV, from the site with its H, with atoms exchanged with their elements and the Fermi level at the valence edge that each member names", "methods_and_checks": [{"for": ["0%: a dangling bond on Si, backed by three Si, 0.9 Å into the Si from interface 2, Si(001) under SiO₂ (at H110), from the valence edge of Si"], "about": "Plane-wave PAW DFT, with waves that fade out about a cutoff of 510 eV and end at 561, the one k-point (¼, ¼, ¼) and 0.01 eV of Gaussian smearing. The meta-GGA r²SCAN and the screened hybrid HSE06 each relaxed all the atoms, at a fixed lattice. Each cell is a periodic stack of 200 to 350 atoms or so, and a charge's images are corrected for in a model of layered dielectrics. Each charge has the lowest form that a search found near that site with the charge kept at the defect. Where a level lies outside the stack's gap, one of its charges is only metastable, and may lie several eV over a form that gives its carrier to the bands. A layer's band edges are calculated apart, in the same functional on a k-mesh, and lined up by the potential at its inner atoms. They are the bulk material's, and lack a thin layer's confinement, though a monolayer's are those of the lone sheet. A crystal's have r²SCAN's shift from spin–orbit coupling, which nothing else has, and a glass's lie in the tails of its bands. Against 10 measured levels of dangling bonds at Si and SiC under SiO₂, HSE06 was 0.58 eV off on average (28% of the gap). That failed our check, as it did no better between like cases than predicting no change. On Si its +1/0 levels were on average 0.31 eV too low (28%), and its 0/−1 levels 0.13 eV too high (12%). On SiC those of a C adatom over a second-layer C, which may not be the measured centre, were 2.01 eV too high (62%). Against 46 measured levels of main-group defects in bulk crystals, placed in the middle of such stacks' channels, HSE06 gave a value for 43, and was 0.13 eV off on average (7% of the gap). That missed our marks, but beat predicting no change between like cases. Against 24 measured levels of transition metals placed likewise, HSE06 was 0.18 eV off on average (13% of the gap). That passed our check. Against 9 measured levels in insulators, which are less surely assigned, HSE06 gave a value for 7, and was 0.54 eV off on average (8% of the insulator's calculated gap), mostly too low. That missed our marks, but beat predicting no change between like cases. Against 36 measured valence offsets at insulators, HSE06 was 0.73 eV off on average (36% of their size), mostly too low. That missed our marks, but beat predicting no change between like cases. HSE06's isotropic hyperfine couplings were a median of 22% from 9 measured ones. That missed our marks, but beat predicting no change between like cases. On SiO₂ on Si(001) (model 3): The disorder of so small a cell leaves a built-in field of about 0.5 V/nm in the film, in HSE06, which shifts its levels with depth."}, {"for": ["25%: a dangling bond on Si, backed by three Si, 0.8 Å into the Si₀.₇₅Ge₀.₂₅ from interface 2, strained Si₀.₇₅Ge₀.₂₅(001) under SiO₂ (at H110), from the valence edge of Si₀.₇₅Ge₀.₂₅"], "about": "Plane-wave PAW DFT, with waves that fade out about a cutoff of 510 eV and end at 561, the one k-point (¼, ¼, ¼) and 0.01 eV of Gaussian smearing. The meta-GGA r²SCAN and the screened hybrid HSE06 each relaxed all the atoms, at a fixed lattice. Each cell is a periodic stack of 200 to 350 atoms or so, and a charge's images are corrected for in a model of layered dielectrics. Each charge has the lowest form that a search found near that site with the charge kept at the defect. Where a level lies outside the stack's gap, one of its charges is only metastable, and may lie several eV over a form that gives its carrier to the bands. A layer's band edges are calculated apart, in the same functional on a k-mesh, and lined up by the potential at its inner atoms. They are the bulk material's, and lack a thin layer's confinement, though a monolayer's are those of the lone sheet. A crystal's have r²SCAN's shift from spin–orbit coupling, which nothing else has, and a glass's lie in the tails of its bands. Against 10 measured levels of dangling bonds at Si and SiC under SiO₂, HSE06 was 0.58 eV off on average (28% of the gap). That failed our check, as it did no better between like cases than predicting no change. On Si its +1/0 levels were on average 0.31 eV too low (28%), and its 0/−1 levels 0.13 eV too high (12%). On SiC those of a C adatom over a second-layer C, which may not be the measured centre, were 2.01 eV too high (62%). Against 46 measured levels of main-group defects in bulk crystals, placed in the middle of such stacks' channels, HSE06 gave a value for 43, and was 0.13 eV off on average (7% of the gap). That missed our marks, but beat predicting no change between like cases. Against 24 measured levels of transition metals placed likewise, HSE06 was 0.18 eV off on average (13% of the gap). That passed our check. Against 9 measured levels in insulators, which are less surely assigned, HSE06 gave a value for 7, and was 0.54 eV off on average (8% of the insulator's calculated gap), mostly too low. That missed our marks, but beat predicting no change between like cases. Against 36 measured valence offsets at insulators, HSE06 was 0.73 eV off on average (36% of their size), mostly too low. That missed our marks, but beat predicting no change between like cases. HSE06's isotropic hyperfine couplings were a median of 22% from 9 measured ones. That missed our marks, but beat predicting no change between like cases. On SiO₂ on strained Si₀.₇₅Ge₀.₂₅(001): The disorder of so small a cell leaves a built-in field of about 0.5 V/nm in the film, in HSE06, which shifts its levels with depth. The alloy's order has two planes of pure Si and two of half Ge in turn, which a trend with depth will follow. The three planes beside interface 2 have no Ge."}, {"for": ["50%: a dangling bond on Si, backed by two Si and one Ge, 0.8 Å into the Si₀.₅Ge₀.₅ from interface 2, strained Si₀.₅Ge₀.₅(001) under SiO₂ (at H110), from the valence edge of Si₀.₅Ge₀.₅"], "about": "Plane-wave PAW DFT, with waves that fade out about a cutoff of 510 eV and end at 561, the one k-point (¼, ¼, ¼) and 0.01 eV of Gaussian smearing. The meta-GGA r²SCAN and the screened hybrid HSE06 each relaxed all the atoms, at a fixed lattice. Each cell is a periodic stack of 200 to 350 atoms or so, and a charge's images are corrected for in a model of layered dielectrics. Each charge has the lowest form that a search found near that site with the charge kept at the defect. Where a level lies outside the stack's gap, one of its charges is only metastable, and may lie several eV over a form that gives its carrier to the bands. A layer's band edges are calculated apart, in the same functional on a k-mesh, and lined up by the potential at its inner atoms. They are the bulk material's, and lack a thin layer's confinement, though a monolayer's are those of the lone sheet. A crystal's have r²SCAN's shift from spin–orbit coupling, which nothing else has, and a glass's lie in the tails of its bands. Against 10 measured levels of dangling bonds at Si and SiC under SiO₂, HSE06 was 0.58 eV off on average (28% of the gap). That failed our check, as it did no better between like cases than predicting no change. On Si its +1/0 levels were on average 0.31 eV too low (28%), and its 0/−1 levels 0.13 eV too high (12%). On SiC those of a C adatom over a second-layer C, which may not be the measured centre, were 2.01 eV too high (62%). Against 46 measured levels of main-group defects in bulk crystals, placed in the middle of such stacks' channels, HSE06 gave a value for 43, and was 0.13 eV off on average (7% of the gap). That missed our marks, but beat predicting no change between like cases. Against 24 measured levels of transition metals placed likewise, HSE06 was 0.18 eV off on average (13% of the gap). That passed our check. Against 9 measured levels in insulators, which are less surely assigned, HSE06 gave a value for 7, and was 0.54 eV off on average (8% of the insulator's calculated gap), mostly too low. That missed our marks, but beat predicting no change between like cases. Against 36 measured valence offsets at insulators, HSE06 was 0.73 eV off on average (36% of their size), mostly too low. That missed our marks, but beat predicting no change between like cases. HSE06's isotropic hyperfine couplings were a median of 22% from 9 measured ones. That missed our marks, but beat predicting no change between like cases. On SiO₂ on strained Si₀.₅Ge₀.₅(001): The disorder of so small a cell leaves a built-in field of about 0.5 V/nm in the film, in HSE06, which shifts its levels with depth."}], "members": [{"member": "0%: a dangling bond on Si, backed by three Si, 0.9 Å into the Si from interface 2, Si(001) under SiO₂ (at H110), from the valence edge of Si", "HSE06": 2.04, "HISS": 2.44, "r²SCAN": 1.73}, {"member": "25%: a dangling bond on Si, backed by three Si, 0.8 Å into the Si₀.₇₅Ge₀.₂₅ from interface 2, strained Si₀.₇₅Ge₀.₂₅(001) under SiO₂ (at H110), from the valence edge of Si₀.₇₅Ge₀.₂₅", "HSE06": 1.77, "HISS": 2.16, "r²SCAN": 1.48}, {"member": "50%: a dangling bond on Si, backed by two Si and one Ge, 0.8 Å into the Si₀.₅Ge₀.₅ from interface 2, strained Si₀.₅Ge₀.₅(001) under SiO₂ (at H110), from the valence edge of Si₀.₅Ge₀.₅", "HSE06": 1.52, "HISS": 1.91, "r²SCAN": 1.26}], "agreement": {"margin": 0.05, "all methods": {"on_each_member's_sign": {"agree": 3, "disagree": 0}, "on_each_pair's_order": {"agree": 3, "disagree": 0}}, "HISS against HSE06": {"on_each_member's_sign": {"agree": 3, "disagree": 0}, "on_each_pair's_order": {"agree": 3, "disagree": 0}, "mean_difference": 0.393, "mean_absolute_difference_as_percent_of_the_mean_size": 22.1, "mean_absolute_difference_in_changes_between_members_as_percent_of_their_mean_size": 1.9}, "r²SCAN against HSE06": {"on_each_member's_sign": {"agree": 3, "disagree": 0}, "on_each_pair's_order": {"agree": 3, "disagree": 0}, "mean_difference": -0.287, "mean_absolute_difference_as_percent_of_the_mean_size": 16.1, "mean_absolute_difference_in_changes_between_members_as_percent_of_their_mean_size": 9.6}}}]}